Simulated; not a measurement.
{"step": "CH2CCC* → CH2C* + C2*", "face": "CoSi₂(110)", "about": "Part of a network of reactions for the thermal atomic layer deposition of CoSi2 on itself. The slab was cut from the crystal at rev-vdW-DF2's lattice (a = 5.349 Å), and is 7.6 Å thick, with its lowest 60% of atoms held and Co and Si outermost. In rev-vdW-DF2 its surface energy is 16% above that of the lowest face that was tried, (111), at chemical potentials midway between those of the film's equilibria with its two neighbouring solids. In rev-vdW-DF2's tests of this slab with Cl, CO and an adatom, a finer k-mesh than the energies' moved an energy of adsorption by up to 0.03 eV (1.8%), a wider cell (where the site was the same) by 0.02 eV (1.3%), and more held layers by 0.03 eV (1.8%), where the percentages are of those energies' mean size.", "method": "Plane-wave PAW DFT in our DFT code. rev-vdW-DF2 made the structures and vibrations, from starts that learned potentials proposed, and r²SCAN+rVV10, optB88-vdW and RPBE are single points on those structures. optB88-vdW is close kin to rev-vdW-DF2, so their agreement shows little, and RPBE has no dispersion, so it binds large fragments too weakly. A star marks what is adsorbed. Each fragment is alone in its cell on a clean face, where a film that grows is crowded and rough. Energies are electronic, with no zero-point energy unless they say so. The slab is Co30Si60, with its lowest 54 atoms held, in a cell of 1.21 nm² by 25 Å, with a dipole correction. Its k-mesh is 2×2 shifted for structures and 3×3 shifted for energies, which are extrapolated from a Gaussian smearing of 0.2 eV. Each energy had a search for lower electronic states. rev-vdW-DF2's also tested for a magnet, and the other methods have spin only where it found one. Wavenumbers are with the slab held still, so by the reduced mass the stretch of a bond to one of its atoms is too low, by up to about half where that atom is much the lighter. Reactants and products are each at their lowest found, and apart, from runs that aren't among those timed here. Atoms count as bonded within 1.22 times the sum of their covalent radii plus 0.1 Å, and hollows of different stacking aren't told apart.", "search": "The learned potential PET-MAD began 18 scans and 40 guesses with the bonds half made, and refined the lowest, which it also tried at 24 other places. Another learned potential climbed from 32 copies of the lowest tops. DFT tried 2 of the lowest paths, and a lower one may exist. Moves between sites and conformers are taken to be faster than the step. One calculator jumped between all these structures, which is the likely cause of any warning on its trajectory's energy.", "known_errors": ["Against 15 barriers of small molecules on Ru, Rh, Ir and NiAl, derived from measurements (three are those of functionals that match molecular beams, one of them RPBE), the mean absolute error was 0.41 eV (46% of the mean size) in rev-vdW-DF2, 0.50 (55%) in r²SCAN+rVV10, 0.35 (39%) in optB88-vdW and 0.16 (18%) in RPBE. On average rev-vdW-DF2 put the 7 from the gas 0.56 eV (77%) too low, the 5 splittings on the surface 0.29 eV (31%) too low and the 3 recombinations 0.28 eV (22%) too high. In rev-vdW-DF2, 29 differences between them of over 0.2 eV (0.87 on average) were 58% off, and 86% had the right sign. So rev-vdW-DF2 missed our pass mark (0.2 eV and 25%, with differences under 50% off and 85% right in sign). RPBE met it. Trends between faces are barely tested. No measured case had a halogen, a precursor or a large ligand, or was on Mo or a silicide.", "A random 162 steps were searched again on PET-MAD alone, about three times as hard and from another seed. In rev-vdW-DF2 its top was over 0.1 eV lower (about 14% of a typical barrier) in 24, and that much higher in 11. Only 10 of the lower ones were converged saddles that lead to the products, and those were at most 0.5 eV lower.", "As a test of the program alone, VASP made r²SCAN+rVV10 single points on the same structures for 1099 steps of smaller fragments without spin. Its barriers differed from our DFT code's by a mean 0.004 eV (0.6% of their mean size), and by at most 0.03."], "outcome": "The top is a saddle that was converged on DFT's forces, with a negative curvature along its mode. DFT relaxations from its two sides gave the structures before and after it. Those could stop at 0.05 eV/Å, so either may be a shelf and no true minimum.", "top_above_the_reactants_eV": {"rev-vdW-DF2": 1.68, "r²SCAN+rVV10": 1.7, "optB88-vdW": 1.6, "RPBE": 1.64, "range": "0.10 eV, 6% of their mean size (0.10 eV without RPBE)"}, "reaction_energy_eV": {"rev-vdW-DF2": 0.79, "r²SCAN+rVV10": 0.79, "optB88-vdW": 0.6, "RPBE": 0.72, "range": "0.19 eV, 26% of their mean size (0.19 eV without RPBE)", "signs": "agree"}, "rates": {"about": "By transition-state theory, at kT/h over the highest in free energy of the top and the two sides, with no tunnelling, diffusion or count of equivalent paths. Where two fragments meet, a constant is per site, and is to be multiplied by both coverages. The adsorbate's atoms vibrate harmonically on a rigid slab, with imaginary modes and those under 50 cm⁻¹ raised to that, which understates the entropy of what is loosely bound.", "°C": [200, 300, 400], "forward": {"rev-vdW-DF2_zero_point_change_to_the_top_eV": -0.08, "rev-vdW-DF2_prefactor_over_the_top_at_300_°C_per_s": "1.4e+13", "log10_rate_constant_per_s": {"rev-vdW-DF2": [-3.9, -0.9, 1.3], "r²SCAN+rVV10": [-4.2, -1.1, 1.1], "optB88-vdW": [-3.0, -0.2, 1.9], "RPBE": [-3.5, -0.6, 1.5], "range": [1.2, 0.9, 0.8], "range_without_RPBE": [1.2, 0.9, 0.8]}}, "backward": {"rev-vdW-DF2_zero_point_change_to_the_top_eV": -0.06, "rev-vdW-DF2_prefactor_over_the_top_at_300_°C_per_s": "1.5e+13", "log10_rate_constant_per_s": {"rev-vdW-DF2": [4.3, 5.9, 7.1], "r²SCAN+rVV10": [4.0, 5.7, 6.8], "optB88-vdW": [3.1, 4.9, 6.2], "RPBE": [3.9, 5.6, 6.7], "range": [1.2, 1.0, 0.9], "range_without_RPBE": [1.2, 1.0, 0.9]}}}, "in_rev-vdW-DF2": {"apart": {"CH2CCC*": "C to 1 Co and 1 Si (×2); C to 1 Co", "CH2C*": "C to 1 Co and 2 Si; C to 1 Co", "C2*": "C to 1 Co and 1 Si (×2)"}, "along_the_path": {"before": {"eV_against_the_top_on_the_structures_mesh": -1.54, "parting_C2–C3_Å": 1.44, "bonded": "C to 1 Co and 2 Si; C to 1 Si; C to 1 Co and 1 Si; C to 1 Co"}, "top": {"eV_against_the_top_on_the_structures_mesh": 0.0, "parting_C2–C3_Å": 2.31, "bonded": "C to 1 Co and 1 Si (×3); C to 1 Co"}, "after": {"eV_against_the_top_on_the_structures_mesh": -0.07, "parting_C2–C3_Å": 2.84, "bonded": "C to 1 Co and 1 Si (×3); C to 1 Co"}}, "at_the_top": {"bonds_to_the_slab_Å": {"C1–Si(s)": [1.82], "C1–Co(s)": [2.03], "C2–Si(s)": [1.89], "C2–Co(s)": [2.16], "C3–Si(s)": [1.81], "C3–Co(s)": [1.92], "C4–Co(s)": [2.15]}, "own_bonds_Å": {"C1–C2": 1.29, "C3–C4": 1.38, "C4–H5": 1.1, "C4–H6": 1.1}, "bader_charge_e": -2.48, "bader_charges_e": {"C1": -0.9, "C2": -0.75, "C3": -0.89, "C4": -0.08, "H5": 0.07, "H6": 0.07}, "work_function_eV": {"clean": 5.09, "with_it": 4.91}, "d_band_centre_of_the_bonded_atoms_when_clean_eV": -1.17, "largest_move_of_a_slab_atom_Å": 0.28, "wavenumbers_cm-1": "267i 138 200 260 322 334 396 427 524 567 580 858 926 1327 1434 1668 2986 3056", "structure_Å": "C1 0.00 0.00 1.23; C2 -0.22 1.27 1.22; C3 1.87 2.27 1.30; C4 2.76 1.81 2.24; H5 2.63 0.82 2.69; H6 3.34 2.52 2.84; Co(s) -1.60 0.15 -0.01; Si(s) 0.32 -1.41 0.12; Si(s) -1.09 2.49 0.07; Co(s) 3.36 1.81 0.17; Si(s) 1.55 3.41 -0.07"}}, "run_times": ["a search for a fragment's poses with the learned potential PET-MAD (96 atoms): 614 s on 16 vCPUs (AMD EPYC).", "a search for a step's saddles with the learned potential PET-MAD (96 atoms): 1,205 s on 16 vCPUs (Intel Xeon).", "rev-vdW-DF2 search for a saddle and its ends in our DFT code, with the learned potential PET-MAD choosing the steps (96 atoms): 521 s on 16 vCPUs (AMD EPYC).", "rev-vdW-DF2 relaxation of a slab in our DFT code (90 atoms): 25 s on 16 vCPUs (AMD EPYC).", "rev-vdW-DF2 single point on a slab in our DFT code, with a search for lower electronic states, 3 runs (90 to 96 atoms): 59 to 470 s each on 16 vCPUs (AMD EPYC, Intel Xeon).", "r²SCAN+rVV10 single point on a slab in our DFT code, with a search for lower electronic states, 2 runs (90 to 96 atoms): 132 to 149 s each on 16 vCPUs (AMD EPYC).", "optB88-vdW single point on a slab in our DFT code, with a search for lower electronic states, 2 runs (90 to 96 atoms): 108 to 154 s each on 16 vCPUs (Intel Xeon).", "RPBE single point on a slab in our DFT code, with a search for lower electronic states, 2 runs (90 to 96 atoms): 38 to 85 s each on 16 vCPUs (AMD EPYC, Intel Xeon).", "searches for saddles and their ends with a learned potential, and not DFT (96 atoms): 26 s on one shared H100.", "rev-vdW-DF2 force constants of an adsorbate by finite differences in our DFT code (96 atoms): 542 s on 16 vCPUs (AMD EPYC)."]}